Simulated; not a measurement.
{"property": "core-level binding energies and their shifts (XPS)", "surface": "Ge(100)-(2×1), with one H on each dimer atom", "species": "What this step leaves on the surface.", "step": "Ligand's swap with surface hydrogen, on Ge(100)-(2×1), with one H on each dimer atom: BCl₃ swaps Cl for the hydrogen of Ge–H", "equation": "Ge–H* + BCl₃ → Ge–Cl* + BHCl₂", "notation": "A star marks what is bound to the surface.", "molecules": ["BCl₃, boron trichloride"], "structure_from": "r²SCAN+rVV10 in our DFT code relaxed it, after a search with a learned potential. In that functional the step's energy is -0.07 eV, where a negative one is downhill. That doesn't show that the step occurs, and the product may have lower forms.", "series": ["Core levels after a step on several surfaces: BCl₃ swaps Cl for the hydrogen of X–H, changing the surface", "Core levels after a step on Ge(100)-(2×1), with one H on each dimer atom: MCl₃ swaps Cl for the hydrogen of Ge–H, changing the central atom M"], "slab": "The slab was cut from the bulk crystal, with 7 atomic layers and an H-capped back. The lowest 2 layers and their H are held. Here its cell has 56 Ge, 23 H and Cl in all, on 1.28 nm², which makes 0.78 of the added species per nm².", "definition": "A binding energy is the energy that takes one electron out of that atom's core shell, with the other electrons relaxed and the nuclei held, as in the main line of an X-ray photoelectron spectrum (XPS). It counts from the clean face's vacuum level, with the substrate's own lines held where they are on the clean face, as spectra are aligned in practice. A measured spectrum counts from the sample's Fermi level, and so lies several eV lower, so it's the distances between the lines here, the substrate's included, that compare with one. A shift is this line less the other, so that a positive one is a higher binding energy. Its initial-state part is the change in the depth of the shell's Kohn–Sham level without a hole, and its final-state part is the rest, which is negative where the hole is better screened. Satellites, multiplets and vibrations are left out.", "method": "Plane-wave PAW DFT in VASP 6.6.1, in r²SCAN, HSE06 and PBEsol, all on that one structure, with a cutoff of 450 eV, real-space projectors, Gaussian smearing of 0.05 eV, a shifted 2×2 mesh, and the Coulomb kernel cut off across the vacuum. The PAW files are Ge_d, H and Cl_GW. Each energy is the difference of two self-consistent total energies, with and without the hole (ΔSCF). The hole is spherical and has no spin, and the rest of the core is frozen. The runs have no spin. The electron leaves the slab. Our own classical correction turns the thin slab, with a hole in every cell, into a thick solid with one hole. It treats the hole as a charge in a layered dielectric (after Komsa and Pasquarello, Phys. Rev. Lett. 110, 095505, 2013), whose permittivity is the slab's own answer to a field in r²SCAN. With a hole the bands' fillings are held, with few or no empty bands, so VASP's warnings of too few bands and of their order are expected. The energy is minimised until a step gains under 3 meV, or for at most 16 steps (twice, if those still gain over 30), in PBEsol from the ground state's orbitals, and then in each other functional from the last one's. That aims at the state which grows out of the ground state, though where the hole pulls an empty level down, electrons can drift into it. Ge's 3d shell is in the valence, so a hole in its 3p shell stands in for one in 3d. HSE06 took one point of that mesh, plus r²SCAN's change from there to the whole mesh. Charges are Bader's, from critic2, and count the hole's own. They're only a rough guide to a shift, since a hole makes its atom's basin swell, and the border between two atoms of one element moves easily. So a species' gain of Bader electrons overstates what the hole draws from the slab, most of all where its atom is bonded to the surface. A bond here is a distance within about 0.4 Å of the sum of two covalent radii.", "scale": "The calculation gives only differences, so each functional is made to match one measured line of each element, which no shift depends on: Cl 2p3/2 at 207.39 eV in HCl gas (as given by Beach, 1985); Ge 3d5/2 at 36.85 eV in GeH4 gas (our estimate from the unresolved doublet's 36.9 eV in Perry and Jolly, 1973, on a later calibration).", "known_errors": "Our lab check was on bare and ended faces of Si, Ge, diamond and SiC, small organic molecules on Si and Ge, and bare III–V faces. r²SCAN missed 31 measured shifts between two lines of one element in one sample by 0.12 eV on average, or 25% of their mean size (HSE06 by 0.12 eV and PBEsol by 0.14 eV), and by 0.6 at most, and had the right sign in 24 of the 25 of 0.2 eV or more. It missed 6 distances between lines of unlike elements by 0.17 eV on average, or 0.06% (HSE06 by 0.16 eV and PBEsol by 0.24 eV), and by 0.3 at most. In a change of those from one species or surface to another it missed by 0.23 eV, or 25% of the changes' mean size. That met our own marks. On the molecules by which we chose the PAW files, r²SCAN's shifts differed on average from those of all-electron PySCF, whose whole core relaxes, by 0.09 eV for Cl (3%; 7 molecules; 0.03 eV in the final-state part alone) and 0.04 eV for Ge (1%; 5 molecules; 0.10 eV in the final-state part alone). In tests on a few insulators and semiconductors, a line moved by 0.03 eV on average and 0.16 at most with the holes twice as far apart, at the same coverage (21 holes, in PBEsol); by 0.03 eV on average and 0.10 at most with a thicker slab (9 holes, in PBEsol); by 0.01 eV on average and 0.08 at most with a finer k-mesh (15 holes, in PBEsol); by 0.03 eV on average and 0.13 at most with a cutoff of 600 eV and exact projectors (9 holes, in r²SCAN). No shift of a surface species from a free molecule was checked against measurements, and such a one also has the error of the face's vacuum level. The lines are for this coverage, and include the field of the species in the other cells. In three PBEsol tests outside metals, a quarter of the coverage moved a line by 0.14 to 0.37 eV, or 14 to 27% of the species' change to the vacuum level. A line also depends on its structure: bonds 0.02 Å shorter moved one molecule's Hf 4f by 0.22 eV.", "substrate": {"about": "Its own lines are of a hole on one atom near the clean slab's middle, which is only 4 Å under its outermost atoms, moved by their initial-state shifts to the mean of that element's atoms there.", "binding_energy_eV": {"Ge 3d5/2": {"r²SCAN": 33.66, "HSE06": 33.71, "PBEsol": 33.7}}, "standard_deviation_of_those_atoms'_levels_in_r²SCAN_eV": {"Ge": 0.12}, "electronic_permittivity_in_the_slab's_middle_in_r²SCAN": 13.5, "change_of_the_vacuum_level_from_the_clean_face's_in_r²SCAN_eV": 0.31}, "lines": [{"line": "Cl 2p3/2", "atom": "Cl1", "which_is": "Cl, bonded to Ge of the surface", "atoms_like_it_with_itself": 1, "bond_lengths_ang": {"surface Ge": [2.19]}, "height_over_the_clean_face's_outermost_heavy_atom_ang": 2.0, "binding_energy_eV": {"r²SCAN": 203.1, "HSE06": 203.07, "PBEsol": 203.08}, "shifts": [{"from": "free BCl3's Cl bonded to B", "eV": {"r²SCAN": -3.78, "HSE06": -3.83, "PBEsol": -3.79}, "initial-state_part_in_r²SCAN_eV": -1.27, "final-state_part_in_r²SCAN_eV": -2.51}], "in_r²SCAN": {"bader_charge_without_and_with_the_hole_e": [-0.57, 0.08], "species'_gain_of_bader_electrons_with_the_hole": 0.36, "correction_for_the_hole's_images_already_included_eV": 2.45}}, {"line": "Ge 3d5/2", "atom": "Ge2", "which_is": "surface Ge bonded to 3 Ge, and to Cl of the species", "atoms_like_it_with_itself": 1, "bond_lengths_ang": {"Ge": [2.45, 2.45, 2.51], "species Cl": [2.19]}, "height_over_the_clean_face's_outermost_heavy_atom_ang": -0.1, "binding_energy_eV": {"r²SCAN": 34.25, "HSE06": 34.32, "PBEsol": 34.24}, "shifts": [{"from": "the substrate's own line", "eV": {"r²SCAN": 0.59, "HSE06": 0.61, "PBEsol": 0.53}, "initial-state_part_in_r²SCAN_eV": 0.39, "final-state_part_in_r²SCAN_eV": 0.2}], "in_r²SCAN": {"bader_charge_without_and_with_the_hole_e": [0.45, 0.2], "correction_for_the_hole's_images_already_included_eV": 2.2}}], "agreement_of_the_functionals": {"shifts_whose_sign_they_agree_on": 2, "shifts_whose_sign_they_disagree_on": 0, "their_mean_span": "0.06 eV, or 3% of the shifts' mean size"}, "clean_face's_top_atoms'_binding_energies_in_r²SCAN_eV": ["Ge bonded to H and 3 Ge, 0.0 Å deep: 33.81", "Ge bonded to 4 Ge, 1.3 Å deep: 33.65"], "structure": {"about": "In Å, with z along the outward normal. The atoms with lines are numbered, and the rest of the species and the slab's nearest atoms follow.", "cell_ang": [[11.313, 0.0, 0.0], [0.0, 11.313, 0.0], [0.0, 0.0, 22.0]], "atoms": ["Cl1 0.00 0.00 0.00", "Ge2 0.55 -0.55 -2.05", "Ge -1.35 -1.52 -3.25", "Ge 1.52 1.35 -3.25", "Ge 2.32 -2.32 -1.98", "H 2.66 -2.66 -0.52"]}, "run_times": ["the ground state of a slab in VASP, in PBEsol and then r²SCAN, with its answer to a field (80 atoms): 1,327 s on 16 vCPUs (AMD EPYC).", "the ground state of a slab in VASP, in PBEsol and then r²SCAN and then HSE06 (80 atoms): 2,273 s on 16 vCPUs (Intel Xeon).", "a core hole of a slab in VASP, in PBEsol and then r²SCAN, 2 runs (80 atoms): 596 to 631 s each on 16 vCPUs (AMD EPYC).", "a core hole of a slab in VASP, in PBEsol and then r²SCAN and then HSE06, 2 runs (80 atoms): 1,603 to 1,633 s each on 16 vCPUs (Intel Xeon)."]}